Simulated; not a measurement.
{"formula": "Mg3(TeO3)2Cl2", "space_group": "C2/m", "property": "orbital make-up of the electronic states", "method": {"name": "r²SCAN+rVV10, with Löwdin's projections of the states", "program": "our DFT code", "known_error": "In our tests on 61 crystals, our DFT code and VASP agreed within 0.05 eV on a centre and 1 point on a share nine times in ten, but another choice of orbitals often changes a share by 10 to 60% of itself, and typically moves a centre by 0.1 eV, or by 0.3 for an early metal's d and 0.7 for a metal's p."}, "notes": ["Our DFT code projects the states on free atoms' orbitals, made orthogonal by Löwdin's method, and our own script averages over energy, so counts and shares are approximate.", "A shell's centre is the mean energy of the middle 80% of its filled states, over all its element's atoms, and its marks are the means around their 10% and 90% points. Its count includes its share of the bonds, so a formally empty shell has one too.", "What a shell has below the lowest energy that is counted, as in the 2s bands of N, O and F, is left out, so its count can be short.", "Energies are from the valence-band top, and states are counted down to −12 eV, or −17 for Te 5s. A shell may have gaps between its marks, so its centre is a mean and needn't be a level. Weight in a distant band can pull a mark far out, and the centre too.", "The shares of the highest filled and the lowest empty state are means over any states that are degenerate with them. Those within 0.3 eV can differ, since a flatter band nearby can outweigh that state.", "The rest of the states lies in shells that aren't named, such as most elements' outer s, or in no orbital, as between the atoms. Most metals' empty p shells aren't projected on, so their neighbours' counts and shares take in part of that weight.", "These states are calculated without spin–orbit coupling, which would split Te 5p.", "The remaining notes are on the crystal's structure and ground state.", "The gap in r²SCAN+rVV10 is typically 20 to 30% too narrow, by our tests."], "values": {"filled_shells": {"Te 5s": {"electrons_per_atom": 1.3, "centre_eV": -7.82, "lower_mark_eV": -9.4, "upper_mark_eV": -0.8}, "Te 5p": {"electrons_per_atom": 1.9, "centre_eV": -3.84, "lower_mark_eV": -5.2, "upper_mark_eV": -1.1}, "Cl 3p": {"electrons_per_atom": 5.7, "centre_eV": -1.05, "lower_mark_eV": -2.5, "upper_mark_eV": -0.4}, "O 2p": {"electrons_per_atom": 5.2, "centre_eV": -2.25, "lower_mark_eV": -5.1, "upper_mark_eV": -0.5}}, "shares_within_0.3_eV_of_the_valence_band_top_percent": {"O 2p": 49, "Cl 3p": 34, "Te 5s": 8, "Te 5p": 7, "the rest": 3}, "shares_within_0.3_eV_of_the_conduction_band_bottom_percent": {"Te 5p": 59, "O 2p": 21, "Cl 3p": 2, "the rest": 18}, "shares_of_the_highest_filled_state_percent": {"O 2p": 54, "Cl 3p": 23, "Te 5s": 11, "Te 5p": 10, "the rest": 3}, "shares_of_the_lowest_empty_state_percent": {"Te 5p": 60, "O 2p": 20, "Cl 3p": 1, "the rest": 20}}, "structure": {"cell": {"a": 9.443, "b": 6.505, "c": 7.734, "beta": 110.98}, "sites": [["Mg", "2a", 0, 0, 0], ["Mg", "4i", 0.4324, 0, 0.1503], ["Te", "4i", 0.1543, 0, 0.7245], ["Cl", "4i", 0.2683, 0, 0.3377], ["O", "4i", 0.3592, 0, 0.8679], ["O", "8j", 0.0837, 0.1947, 0.854]], "relaxed_in": "r²SCAN+rVV10", "starting_structure": "a calculated one, made by putting other elements into a structure from the Materials Project or the Crystallography Open Database and relaxing it with the learned potential PET-OMat"}, "ground_state": {"method": "r²SCAN+rVV10", "program": "our DFT code", "energy_above_hull_meV_per_atom": 39, "magnetic_order": "none"}, "run_times": {"this_property": ["Our DFT code, r²SCAN+rVV10 single point with density of states (13 atoms, 100 k-points, 968-point k-mesh for the density of states): 15 s on 16 vCPUs (AMD EPYC)."]}}